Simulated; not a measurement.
{"formula": "MnInO3", "space_group": "P-1", "property": "refractive index and optical absorption", "method": {"name": "r²SCAN+U by independent particles, moved to HSE06's gap, without excitons, local fields, phonons or spin–orbit coupling", "program": "dft", "known_error": "We have no test on magnets, and in our tests on 54 other crystals with direct gaps over 1.2 eV, it missed the refractive index measured below the gap by 3% on average."}, "notes": ["In a magnet one shift for all transitions is crude, and those within an ion's own shell, which colour many such crystals, are missing.", "Spin–orbit coupling, which is left out, may change the gap and this spectrum.", "The onsets share the error of HSE06's gap. In our tests on 44 magnetic insulators of 3d metals, HSE06 missed the measured gap, mostly an edge of absorption, by 0.7 eV on average, and was usually too wide.", "Coordinates of k are in the reciprocal axes of the conventional cell.", "The remaining notes are on the crystal's structure and ground state.", "Another structure of this formula, one from the Materials Project in space group P6_3cm, lies 55 meV per atom below the crystal.", "In our tests on oxides, the gap in r²SCAN with a U missed measured ones by 0.5 eV on average, and was about as often too wide as too narrow.", "r²SCAN+U can choose the wrong magnetic order, or give one to a crystal that really has none."], "structure": {"cell": {"a": 5.153, "b": 5.301, "c": 5.519, "alpha": 62.06, "beta": 89.14, "gamma": 63.72}, "sites": [["Mn", "2i", 0.1483, 0.2001, 0.4549], ["In", "2i", 0.3575, 0.7776, 0.0812], ["O", "2i", 0.0439, 0.012, 0.2672], ["O", "2i", 0.2443, 0.292, 0.7319], ["O", "2i", 0.4147, 0.3089, 0.2419]], "relaxed_in": "r²SCAN+U (U = 1.7 eV on Mn)", "starting_structure": "a calculated one from the Alexandria database"}, "values": {"refractive_index_at_long_wavelengths": 2.12, "electronic_permittivity": 4.5, "refractive_index_at_589_nm": 2.2, "refractive_index_at_589_nm_by_polarisation": {"at 63° from a": 2.03, "at 17° from c": 2.25, "at 32° from b": 2.3}, "birefringence_at_long_wavelengths": 0.239, "birefringence_at_589_nm": 0.272, "abbe_number": 19, "onset_of_direct_absorption_at_1_per_μm_eV": 3.26, "onset_above_band_gap_eV": 0.16, "onset_of_direct_absorption_at_10_per_μm_eV": 4.36, "direct_absorption_at_589_nm_per_μm": 0, "efficiency_of_an_ideal_solar_cell_0.5_μm_thick_by_direct_absorption_percent": 2.2}, "ground_state": {"method": "r²SCAN+U", "program": "dft", "energy_above_hull_meV_per_atom": 55, "magnetic_order": "antiferromagnetic"}, "notes_on_the_results": {"notes": ["Every transition is moved up by 1.40 eV, which makes the least direct gap 3.26 eV, as in HSE06. The band gap in HSE06 is 3.11 eV, and without phonons nothing is absorbed between the two.", "The transition across r²SCAN+U's least direct gap, at the zone-boundary point k = (0.5, 0.5, 0.5), is weak: its Kane energy 2|p|²/m is 0.06 eV, as a mean over polarisations. No transition at that point up to 3.0 eV higher has a mean Kane energy of 1 eV.", "Some polarisation reaches 1 per μm at 3.26 eV, and at 3.41 eV all of them do, a spread of 0.16 eV. The first polarisation lies at 37° from c and the last at 38° from a, 89° apart.", "Up to 10 eV, the mean ε₂, smoothed by 0.1 eV, has peaks of 0.81 at 3.5 eV, 3.9 at 4.6 eV and 5.0 at 6.8 eV.", "Sunlight (AM1.5G) offers 1.3 mA/cm² above the band gap of 3.11 eV, of which a film 500 nm thick on a mirror, with no reflection at its front, absorbs 0.9 by direct transitions. With only the radiative loss of a perfect absorber with that gap, a film's efficiency would be 2.2%."]}, "run_times": {"this_property": ["HSE06 single point with band energies (10 atoms, 4×4×4 k-mesh, bands at 1 k-point, spin-polarised): 25 s on 16 vCPUs (AMD EPYC).", "r²SCAN+U single point with independent-particle optics (10 atoms, 7×7×7 k-mesh, 84 bands, k·p interpolation between the k-points, spin-polarised): 44 s on 16 vCPUs (AMD EPYC).", "r²SCAN+U single point with independent-particle optics (10 atoms, 7×7×7 k-mesh, 1 k-point for the optics, 25 empty bands, spin-polarised): 50 s on 16 vCPUs (AMD EPYC).", "Together these used 32 vCPU-minutes."]}}